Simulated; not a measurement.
{"formula": "Cu2InGaTe2Se2", "space_group": "C2", "property": "point defect", "of": {"defect": "interstitial H"}, "method": {"name": "HSE06 supercell at one k-point, with the atoms held where r²SCAN+rVV10 left them after a search in PBEsol, and corrected for its size", "program": "VASP 6.6.1, with our DFT code for the band gap and the permittivities, our DFT code for the step to the valence-band top, and pydefect 0.10.1 for the correction", "known_error": "Hydrogen's levels were 0.09 eV from measured ones on average in eight semiconductors. Any check of this hybrid's levels against measurement, here or in the notes, used r²SCAN's step from the supercell's highest filled level to the valence-band top. None was repeated with the hybrid's own step, which is used here. That step is calculated in our DFT code, and is taken to be the same in VASP."}, "notes": ["Charges from +1 to −1 were calculated, in a supercell of 48 atoms whose images lie 11.0 Å apart. There, at one mean-value k-point, away from Γ, VASP relaxed twelve defect structures with PBEsol, and then, with r²SCAN+rVV10, the best at each charge that the defect held. A relaxation stops, often at its first step in the second functional, once it is predicted to gain under 4 meV more in the first or 8 meV in the second, and that gain is counted. One that runs out of steps may have up to 50 meV left. The size correction (after Kumagai and Oba) uses a static permittivity of 12.0 to 12.6 by axis, from our DFT code's perturbation theory with r²SCAN. That functional gives this crystal a direct gap of only 0.38 eV, so the permittivity is a rough one, from a coarse k-mesh that avoids the points of high symmetry.", "Only its likeliest places were calculated, so a lower one may have been missed. Only the nearest neighbours are listed, so longer bonds may be left out.", "The remaining notes are on the crystal's structure and ground state.", "r²SCAN+rVV10 puts Cu's and Ag's filled d levels too high, so such a compound's gap is typically 0.6 to 1.1 eV too narrow, and can close.", "With spin–orbit coupling a gap in r²SCAN+rVV10 is usually too narrow, so it needn't be nearer the real one than the gap without."], "structure": {"cell": {"a": 8.336, "b": 11.744, "c": 5.893, "beta": 134.89}, "sites": [["Cu", "2a", 0, 0, 0], ["Cu", "2b", 0, 0.2748, 0.5], ["In", "2a", 0, 0.5055, 0], ["Ga", "2b", 0, 0.769, 0.5], ["Te", "4c", 0.2236, 0.1433, 0.9858], ["Se", "4c", 0.2354, 0.8826, 0.4725]], "relaxed_in": "r²SCAN+rVV10", "starting_structure": "a calculated one from the Materials Project"}, "values": {"host_band_gap_eV": 0.97, "stable_charges": [1, -1], "transition_levels": [{"charges": "+1/-1", "above_valence_band_eV": 0.67, "below_conduction_band_eV": 0.31}]}, "ground_state": {"method": "r²SCAN+rVV10", "program": "our DFT code", "energy_above_hull_meV_per_atom": 34, "magnetic_order": "none"}, "notes_on_the_results": {"notes": ["VASP then ran HSE06 on two of the defect's structures and on the perfect cell, with the atoms held. Those are the states that were stable in r²SCAN or might become so, and the hybrid hasn't tested any other charge. The valence-band top is the perfect cell's highest level, moved by HSE06's own step from its k-point to the true top, and the gap of 1.0 eV is HSE06's by our DFT code. These values leave out spin–orbit coupling, which narrows the ground state's gap by 0.11 eV. The step from the perfect cell's highest filled level to the valence-band top is 0.21 eV, by two HSE06 runs in our DFT code on r²SCAN+rVV10's structures: the perfect supercell at its one k-point, and the crystal's own cell on a k-mesh. Having only one k-point shifts that level, usually downwards through the exact exchange, and counting the step from it cancels that error.", "As the Fermi level rises through the gap, the defect's charge goes from +1 to −1. (+1/−1) lies 0.67 eV above the valence-band top and 0.31 eV below the conduction-band bottom. It takes more than one electron at once (negative U), and there the charge 0 lies 0.30 eV higher by a hydrogen-like estimate.", "Counting from the valence-band top, the study from r²SCAN+rVV10's energies, in the same gap, has (+1/−1) at 0.60 eV.", "At a charge of +1, it has 1 Se at 1.57 Å and 1 Cu at 1.85 Å. At a charge of −1, it has 1 Ga at 1.65 Å and 1 In at 2.13 Å."]}, "run_times": {"this_property": ["Our DFT code, r²SCAN single point, 2 runs (8 atoms): 21 s (48 k-points) and 23 s (200 k-points) on 4 vCPUs.", "Our DFT code, r²SCAN single point with band energies (8 atoms, 128 k-points, bands at 180 k-points): 18 s on 16 vCPUs (AMD EPYC).", "Our DFT code, r²SCAN single point with band energies, 2 runs (8 atoms): 15 s (128 k-points, bands at 5 k-points) and 19 s (112 k-points, bands at 4 k-points) on 4 vCPUs.", "Our DFT code, HSE06 single point with band energies (8 atoms, 75 k-points, bands at 2 k-points): 2.3 min on 16 vCPUs (AMD EPYC).", "Our DFT code, HSE06 single point (8 atoms, 75 k-points): 77 s on 16 vCPUs (AMD EPYC).", "Our DFT code, r²SCAN DFPT permittivity and Born charges with their ground state (8 atoms, 45 k-points): 8.3 min on 4 vCPUs (Intel Xeon 6975P-C).", "Our DFT code, r²SCAN DFPT Γ-point phonons with their ground state (8 atoms, 45 k-points): 45 min on 4 vCPUs (Intel Xeon 6975P-C).", "pydefect, finite-size charge corrections, 14 runs: 2 to 5 s each on 4 vCPUs, summing to 48 s.", "Our DFT code, HSE06 single point of the perfect supercell for the step to the valence-band top (48 atoms, 1 k-point): 16 s on 16 vCPUs (Intel Xeon).", "Our DFT code, HSE06 single point with band edges for the step to the valence-band top (8 atoms, 125 k-points): 15 s on 16 vCPUs (Intel Xeon).", "Its runs, timed or not, include those on the perfect crystal, and the semilocal search for the defect's structures."]}}